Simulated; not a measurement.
{"formula": "PtAsP", "space_group": "P2_13", "property": "electronic permittivity and Born charges", "method": {"name": "HSE06 perturbation theory, with the ions held, on the structure from r²SCAN", "program": "dft", "known_error": "In our tests of HSE06 on 19 crystals without moments, the electronic permittivity was typically 2% from the measured one, and at worst 35% too low."}, "notes": ["The indices and the reflectance, at normal incidence, hold well below the gap and above the vibrations, and the polarisability is by Clausius and Mossotti's relation.", "Tensors have x along a and y in the plane of a and b, and a Born tensor is that of the atom at its site's listed position, with a row for each direction of the field.", "The structure's stability wasn't tested in HSE06.", "The values leave out spin–orbit coupling."], "caution": "Some of these results are doubtful; see the notes after them.", "values": {"electronic_permittivity": 18.4, "refractive_index": 4.29, "principal_refractive_indices": [4.292, 4.292, 4.292], "birefringence": 0.0, "reflectance_below_the_gap": 0.387, "electronic_polarisability_Å3_per_formula_unit": 10.3, "electronic_permittivity_tensor": [[18.4, 0, 0], [0, 18.4, 0], [0, 0, 18.4]], "born_charges_e": [{"site": "Pt", "mean": -3.47, "tensor": [[-3.47, -0.51, -0.69], [-0.69, -3.47, -0.51], [-0.51, -0.69, -3.47]]}, {"site": "As", "mean": 1.86, "tensor": [[1.86, 0.23, 0.32], [0.32, 1.86, 0.23], [0.23, 0.32, 1.86]]}, {"site": "P", "mean": 1.61, "tensor": [[1.61, 0.22, 0.48], [0.48, 1.61, 0.22], [0.22, 0.48, 1.61]]}]}, "structure": {"cell": {"a": 5.866}, "sites": [["Pt", "4a", 0.2591, 0.2591, 0.2591], ["As", "4a", 0.636, 0.636, 0.636], ["P", "4a", 0.8628, 0.8628, 0.8628]], "relaxed_in": "r²SCAN", "starting_structure": "a calculated one from the Materials Project"}, "ground_state": {"method": "r²SCAN", "program": "dft", "energy_above_hull_meV_per_atom": 17, "magnetic_order": "none"}, "notes_on_the_results": {"notes": ["Where the gap without exact exchange is narrow or closed, as it is here, HSE06's electronic permittivity can be far off.", "The remaining notes are on the crystal's structure and ground state.", "At its size, the gap in r²SCAN is typically 20 to 40% too narrow, by our tests, and can be under half the real one."]}, "run_times": {"this_property": ["HSE06 single point (12 atoms, 54 k-points): 23 s on 16 vCPUs (Intel Xeon).", "HSE06 DFPT permittivity and Born charges with their ground state (12 atoms, 54 k-points, further k-points of its own for the field's response): 2.8 min on 32 vCPUs (Intel Xeon).", "Together these used 96 vCPU-minutes."]}}